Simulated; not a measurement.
{"material": "amorphous SiO₂/largely crystalline HfO₂ with an oxide layer of Ti, at 10.9×10¹⁴ cations/cm²", "family": "thinner and thicker dipole layers between amorphous silica and largely crystalline hafnia", "design": {"dopant": "Ti", "codopant": null, "share": 50, "cations": 12}, "added_cations_1e14_per_cm2": {"Ti": 10.88}, "method": "Learned potentials made this structure. NEP89 quenched the two films, and PET-MAD relaxed them, and then, with every mass set to 25 u, melted the middle of the stack at 5000 K, held it at 3200 K for 4.5 ps, cooled it to 1400 K in 9 ps and then to 100 K, and relaxed it. r²SCAN at 500 eV (PAW, Γ point, dipole correction) then relaxed it for up to 12 steps, towards 0.12 eV/Å. Atoms tagged 0 stayed where the potentials put them, and those tagged 2 moved as one body. The undoped stacks' and crystalline oxides' values were calculated beforehand in the DFT code, with the same PAW files. A threshold shift is the vacuum step of a blank, which is the same stack with a layer of HfO₂, less this stack's. The blank's layer has as many cations as this one. What HSE06 adds to the blank is taken from a blank with eight. No cell was tested for whether bonds still join the silica to the hafnia.", "check_against_measurements": "At this dose the method failed its check. With La, Al and Y, mean shifts from the blank were 0.37 V off, where predicting no shift gives 0.29, though the three came out in the measured order. From the stack with no layer, which wasn't the check's zero, they were 0.20 V off. The measured values were interpolated or scaled from other doses, and the other elements and quantities are unchecked at this one. Measured with Ti alone, in other stacks: about +0.25 V for 1 nm of its oxide (Maeng et al., Applied Physics Letters 96, 082905, 2010).", "limits": "There is no silicon channel, gate metal or fixed charge, and the layer was put at the interface by hand. The potentials have no explicit long-range electrostatics. PET-MAD's energies favour large dipoles more than r²SCAN's do, so it probably exaggerates differences between layers. The slab's free faces can set its gap. The melt's height is fixed by an assumed volume for each oxide, which the added thickness mostly repeats.", "note": "This is one small glass. Its step scatters from glass to glass by 0.6 to 1.2 V, depending on the layer, so only the mean of many is a prediction. A state's shares are as the DFT code divides it among the atoms, and another division would give other shares.", "zero_of_the_shifts": "The blank only adds HfO₂ to HfO₂, which should shift nothing, yet its vacuum step lies 0.41 ± 0.05 V from that of the stack with no layer, for an unknown cause. So the zero of these shifts is unsure by about that much, and those from the blank were mostly more negative than the measured ones. This layer's mean shift is negative from the blank and positive from the stack with no layer, so the calculation doesn't show which way it moves a threshold.", "threshold_shift_of_all_cells_V": {"mean": -0.198, "standard_error": 0.073, "cells": 126, "mean_from_the_stack_with_no_layer": 0.211}, "r2SCAN": {"vacuum_step_hafnia_less_silica_eV": -0.809, "slab_gap_eV": 2.753, "highest_filled_state_shares": {"Si": 0.0, "O": 0.95, "Hf": 0.05, "Ti": 0.0}, "lowest_empty_state_shares": {"Si": 0.0, "O": 0.18, "Hf": 0.0, "Ti": 0.81}, "threshold_shift_V": -1.043, "largest_force_left_eV_per_angstrom": 0.067, "dopants": {"Ti": {"effective_coordination_number": 4.53, "oxygen_bond_angstrom": 1.883, "share_of_its_oxygens_on_Si": 0.35, "share_of_its_oxygens_on_Hf": 0.29}}, "Si_O_Si_bridges": 42, "oxygens_on_one_Si": 12, "O_O_bonds": 0}, "structure_from_the_learned_potentials": {"cell_angstrom": [10.5, 10.5, 30.0], "elements": "Si O O O O O O Si O Si O O Si O Si Si O O O O O O O Si O Si Si Si O Si O O Si O Si O O O Si Si O O O O O O Si Si O O O O O O Si Si O O O O O Si Si O O O O Si O Si O Si Hf O O Hf O O Hf Hf Hf O O Hf O O Hf O O O O O O Hf Hf O O Hf O O O O O O O O Hf O O Hf O O Hf Hf O O Hf O O O O O O Hf O Hf O O O Hf O O O Hf Hf Hf Hf O O O O O Hf Hf Ti O Ti O O Ti Ti O O O O Ti O O Ti O O Ti O Ti O O Ti O O O O O Ti O Ti O O O O Ti", "tags": "111010101010111010011001010101100011111010010110000111001101001101000001211112221112221121212212111211121112221221221211222121111212212121212222111111111111111111111111111111111111", "positions_angstrom": [[9.103, 4.792, 11.248], [2.28, 10.142, 11.257], [9.262, 5.643, 15.408], [4.388, 4.452, 5.998], [2.452, 7.372, 11.369], [7.135, 4.186, 5.931], [2.046, 2.287, 11.702], [8.097, 5.47, 6.307], [6.085, 2.864, 12.019], [2.338, 1.19, 5.742], [6.268, 1.504, 9.72], [5.652, 2.505, 7.376], [5.509, 7.262, 9.532], [6.93, 6.511, 9.811], [6.934, 3.747, 16.495], [0.326, 8.301, 8.368], [8.03, 8.345, 11.585], [5.387, 7.601, 7.976], [7.51, 8.94, 6.909], [6.799, 0.108, 11.774], [4.052, 5.491, 12.336], [2.685, 3.723, 7.71], [7.8, 0.941, 7.5], [1.264, 3.433, 10.835], [9.202, 10.196, 5.354], [5.927, 1.4, 11.314], [0.176, 9.542, 5.685], [3.185, 5.978, 11.038], [9.549, 5.746, 5.606], [2.957, 1.094, 11.044], [9.633, 6.271, 10.874], [5.148, 8.707, 5.714], [6.307, 1.23, 8.147], [0.181, 9.492, 7.299], [1.649, 8.699, 10.923], [2.828, 7.562, 13.849], [9.473, 8.28, 9.275], [4.248, 6.31, 9.873], [7.361, 5.162, 9.025], [5.132, 10.328, 5.97], [10.336, 3.785, 11.461], [1.743, 5.409, 5.77], [5.978, 4.854, 8.212], [2.172, 4.776, 10.668], [0.517, 6.892, 7.577], [3.256, 1.596, 9.508], [2.266, 0.58, 16.267], [0.481, 6.482, 6.003], [0.49, 7.967, 5.218], [2.345, 2.781, 5.285], [3.814, 0.568, 5.425], [5.593, 8.583, 10.474], [1.595, 8.598, 9.302], [7.353, 3.778, 14.922], [2.765, 4.144, 6.14], [6.256, 7.944, 6.645], [8.05, 4.217, 10.143], [5.946, 5.635, 13.849], [8.501, 5.274, 7.882], [4.409, 0.976, 11.691], [6.557, 0.323, 5.307], [7.849, 10.387, 6.238], [6.552, 9.007, 11.726], [3.604, 5.79, 15.342], [1.267, 0.123, 5.113], [0.997, 2.786, 9.366], [5.297, 0.058, 7.596], [2.272, 2.344, 8.456], [1.971, 1.234, 7.326], [5.749, 4.013, 6.822], [7.004, 6.656, 6.027], [9.382, 7.875, 10.849], [9.98, 2.198, 24.452], [3.545, 7.449, 17.459], [7.134, 7.51, 21.177], [0.568, 5.625, 20.732], [9.849, 0.497, 20.983], [3.582, 3.947, 24.878], [2.139, 7.446, 23.357], [4.73, 5.695, 24.445], [3.192, 3.881, 19.487], [9.875, 7.324, 20.71], [4.613, 7.45, 20.894], [9.978, 5.697, 24.46], [5.98, 5.696, 22.86], [6.022, 0.445, 24.826], [0.554, 2.196, 20.792], [2.054, 5.704, 19.371], [8.83, 7.449, 24.887], [5.082, 7.984, 15.484], [8.833, 0.454, 24.887], [1.87, 0.468, 21.21], [8.831, 3.946, 24.882], [4.728, 9.193, 24.45], [0.492, 9.191, 20.722], [0.729, 9.191, 22.875], [7.109, 3.981, 21.225], [8.383, 3.937, 19.568], [1.124, 6.135, 16.682], [0.773, 3.949, 24.825], [3.338, 0.488, 17.504], [4.621, 4.024, 20.954], [9.773, 2.178, 19.092], [3.257, 9.194, 23.063], [1.894, 2.214, 19.259], [0.25, 7.767, 14.772], [3.122, 7.483, 19.543], [8.509, 2.199, 23.063], [0.773, 0.448, 24.825], [7.395, 7.448, 23.353], [1.906, 3.905, 21.197], [3.581, 7.446, 24.877], [9.98, 9.197, 24.462], [5.836, 5.727, 20.736], [8.508, 9.2, 23.076], [3.254, 5.696, 23.062], [8.406, 0.428, 19.537], [0.736, 2.196, 22.869], [4.533, 5.651, 19.024], [7.16, 9.224, 19.206], [0.728, 5.7, 22.873], [3.26, 2.195, 23.068], [6.022, 3.952, 24.825], [5.746, 2.217, 20.775], [3.582, 0.444, 24.881], [5.785, 9.195, 20.721], [4.635, 0.408, 21.005], [7.145, 0.385, 21.197], [8.29, 3.861, 17.411], [7.396, 0.449, 23.359], [1.836, 7.45, 21.23], [8.507, 5.699, 23.072], [6.021, 7.442, 24.821], [8.427, 7.584, 19.329], [7.393, 3.949, 23.353], [3.191, 0.505, 19.565], [4.728, 2.196, 24.458], [4.398, 2.209, 19.268], [5.982, 2.202, 22.875], [1.939, 9.193, 19.332], [0.772, 7.448, 24.835], [5.983, 9.192, 22.868], [2.144, 3.945, 23.352], [2.145, 0.445, 23.354], [6.631, 8.942, 14.888], [8.202, 9.264, 15.899], [10.118, 5.241, 17.076], [8.346, 4.93, 12.645], [9.069, 7.1, 17.437], [1.625, 6.534, 14.929], [2.692, 3.738, 15.357], [5.992, 5.056, 16.758], [6.169, 2.33, 16.651], [2.391, 1.934, 15.392], [2.805, 9.661, 15.66], [6.948, 0.735, 16.25], [7.227, 2.201, 19.405], [0.316, 3.503, 16.653], [4.318, 5.649, 17.111], [6.741, 0.263, 14.515], [4.42, 9.256, 19.026], [5.214, 4.135, 13.068], [9.644, 9.301, 19.172], [4.11, 9.178, 16.959], [0.156, 8.606, 11.555], [9.978, 5.209, 18.946], [10.104, 1.968, 17.285], [3.284, 4.109, 17.23], [7.35, 5.732, 19.354], [9.842, 3.898, 21.028], [0.737, 0.62, 16.837], [4.154, 3.406, 14.232], [4.472, 7.028, 14.007], [1.527, 4.763, 14.37], [7.834, 5.432, 14.246], [5.825, 9.896, 16.724], [8.513, 0.985, 17.252], [7.735, 7.367, 14.478], [5.799, 8.46, 13.084], [9.176, 7.72, 15.678]]}, "structure_after_r2SCAN": {"cell_angstrom": [10.5, 10.5, 30.0], "elements": "Si O O O O O O Si O Si O O Si O Si Si O O O O O O O Si O Si Si Si O Si O O Si O Si O O O Si Si O O O O O O Si Si O O O O O O Si Si O O O O O Si Si O O O O Si O Si O Si Hf O O Hf O O Hf Hf Hf O O Hf O O Hf O O O O O O Hf Hf O O Hf O O O O O O O O Hf O O Hf O O Hf Hf O O Hf O O O O O O Hf O Hf O O O Hf O O O Hf Hf Hf Hf O O O O O Hf Hf Ti O Ti O O Ti Ti O O O O Ti O O Ti O O Ti O Ti O O Ti O O O O O Ti O Ti O O O O Ti", "tags": "111010101010111010011001010101100011111010010110000111001101001101000001211112221112221121212212111211121112221221221211222121111212212121212222111111111111111111111111111111111111", "positions_angstrom": [[9.122, 4.801, 11.314], [2.307, 10.148, 11.229], [9.526, 5.561, 15.649], [4.388, 4.452, 5.998], [2.522, 7.403, 11.482], [7.135, 4.186, 5.931], [2.078, 2.293, 11.698], [8.097, 5.47, 6.307], [6.193, 2.819, 12.055], [2.338, 1.19, 5.742], [6.307, 1.462, 9.734], [5.652, 2.505, 7.376], [5.517, 7.29, 9.553], [6.943, 6.537, 9.794], [7.318, 3.648, 16.776], [0.326, 8.301, 8.368], [8.081, 8.353, 11.608], [5.387, 7.601, 7.976], [7.51, 8.94, 6.909], [6.796, 0.083, 11.864], [4.186, 5.486, 12.382], [2.685, 3.723, 7.71], [7.8, 0.941, 7.5], [1.308, 3.462, 10.854], [9.202, 10.196, 5.354], [5.97, 1.373, 11.336], [0.176, 9.542, 5.685], [3.256, 6.004, 11.133], [9.549, 5.746, 5.606], [2.982, 1.101, 11.034], [9.642, 6.275, 10.916], [5.148, 8.707, 5.714], [6.307, 1.23, 8.147], [0.181, 9.492, 7.299], [1.693, 8.685, 10.94], [3.106, 7.436, 14.081], [9.485, 8.28, 9.288], [4.26, 6.341, 9.913], [7.367, 5.172, 9.037], [5.132, 10.328, 5.97], [10.371, 3.8, 11.462], [1.743, 5.409, 5.77], [5.978, 4.854, 8.212], [2.228, 4.806, 10.759], [0.517, 6.892, 7.577], [3.27, 1.598, 9.495], [2.684, 0.529, 16.602], [0.481, 6.482, 6.003], [0.49, 7.967, 5.218], [2.345, 2.781, 5.285], [3.814, 0.568, 5.425], [5.612, 8.556, 10.581], [1.604, 8.536, 9.321], [7.753, 3.69, 15.208], [2.765, 4.144, 6.14], [6.256, 7.944, 6.645], [8.038, 4.266, 10.206], [6.141, 5.474, 14.003], [8.501, 5.274, 7.882], [4.433, 1.006, 11.683], [6.557, 0.323, 5.307], [7.849, 10.387, 6.238], [6.598, 8.972, 11.829], [3.92, 5.706, 15.639], [1.267, 0.123, 5.113], [1.026, 2.823, 9.379], [5.297, 0.058, 7.596], [2.272, 2.344, 8.456], [1.971, 1.234, 7.326], [5.749, 4.013, 6.822], [7.004, 6.656, 6.027], [9.419, 7.879, 10.865], [10.41, 2.115, 24.793], [3.946, 7.364, 17.77], [7.575, 7.434, 21.501], [0.998, 5.541, 21.058], [10.277, 0.419, 21.309], [4.012, 3.864, 25.219], [2.569, 7.362, 23.698], [5.16, 5.612, 24.786], [3.62, 3.796, 19.833], [10.309, 7.228, 21.033], [5.046, 7.358, 21.227], [10.408, 5.614, 24.801], [6.41, 5.613, 23.201], [6.452, 0.362, 25.167], [0.978, 2.109, 21.123], [2.482, 5.624, 19.696], [9.26, 7.365, 25.228], [5.388, 7.912, 15.698], [9.263, 0.371, 25.227], [2.299, 0.38, 21.548], [9.261, 3.863, 25.223], [5.158, 9.109, 24.791], [0.922, 9.103, 21.062], [1.159, 9.107, 23.216], [7.542, 3.896, 21.556], [8.8, 3.852, 19.893], [1.442, 6.03, 16.972], [1.203, 3.866, 25.166], [3.732, 0.386, 17.855], [5.05, 3.951, 21.292], [10.198, 2.088, 19.398], [3.687, 9.111, 23.404], [2.331, 2.13, 19.606], [0.54, 7.669, 15.062], [3.554, 7.403, 19.881], [8.939, 2.115, 23.404], [1.203, 0.364, 25.166], [7.825, 7.364, 23.694], [2.337, 3.827, 21.529], [4.011, 7.362, 25.218], [10.41, 9.113, 24.803], [6.264, 5.64, 21.074], [8.938, 9.116, 23.417], [3.684, 5.612, 23.402], [8.834, 0.334, 19.867], [1.166, 2.113, 23.21], [4.97, 5.559, 19.326], [7.584, 9.137, 19.52], [1.158, 5.617, 23.214], [3.69, 2.111, 23.409], [6.452, 3.869, 25.166], [6.183, 2.131, 21.116], [4.012, 0.36, 25.222], [6.222, 9.108, 21.055], [5.07, 0.317, 21.35], [7.582, 0.292, 21.527], [8.64, 3.798, 17.73], [7.826, 0.365, 23.699], [2.272, 7.366, 21.56], [8.937, 5.615, 23.413], [6.451, 7.359, 25.162], [8.851, 7.498, 19.657], [7.823, 3.865, 23.694], [3.627, 0.421, 19.923], [5.158, 2.112, 24.798], [4.834, 2.125, 19.614], [6.412, 2.119, 23.216], [2.368, 9.105, 19.672], [1.202, 7.364, 25.176], [6.412, 9.108, 23.209], [2.574, 3.862, 23.693], [2.575, 0.361, 23.695], [6.925, 8.874, 15.07], [8.504, 9.178, 16.071], [10.421, 5.157, 17.36], [8.479, 4.895, 12.778], [9.384, 7.033, 17.702], [1.929, 6.446, 15.214], [3.058, 3.717, 15.631], [6.352, 4.948, 16.995], [6.587, 2.21, 16.922], [2.833, 1.9, 15.766], [3.212, 9.616, 15.968], [7.354, 0.604, 16.504], [7.659, 2.112, 19.742], [0.629, 3.425, 16.935], [4.69, 5.554, 17.428], [7.058, 0.186, 14.746], [4.85, 9.165, 19.356], [5.316, 4.118, 13.074], [10.073, 9.204, 19.516], [4.485, 9.101, 17.28], [0.199, 8.598, 11.566], [10.376, 5.154, 19.24], [10.49, 1.874, 17.588], [3.658, 4.041, 17.532], [7.766, 5.643, 19.69], [10.272, 3.817, 21.336], [1.156, 0.556, 17.165], [4.369, 3.388, 14.332], [4.763, 6.94, 14.265], [1.826, 4.683, 14.668], [8.08, 5.322, 14.46], [6.203, 9.791, 16.982], [8.909, 0.865, 17.545], [7.965, 7.245, 14.718], [6.007, 8.394, 13.25], [9.444, 7.585, 15.92]]}, "run_times": ["melt and quench of 2 cells with the learned potential PET-MAD, 64 runs (180 atoms): 2,387 to 5,662 s each on 4 vCPUs (AMD EPYC, Intel Xeon).", "r²SCAN relaxation, 128 runs (180 atoms): 97 to 650 s each on 16 vCPUs (AMD EPYC, Intel Xeon).", "HSE06 single point, 4 runs (180 atoms): 464 to 600 s each on 16 vCPUs (AMD EPYC)."]}